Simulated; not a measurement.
{"material": "amorphous Ge₄₄Sb₁₄Te₃₁Se₁₁", "nominal_atomic_percent": {"Ge": 44.0, "Sb": 14.0, "Se": 11.0, "Te": 31.0}, "how_its_cells_were_made": "A learned potential (a NEP) cooled 6 melts of about 100 atoms (starting temperature 1200 K) at 0.7 K/ps, under 0.3 GPa, and another, PET-MAD, annealed them. VASP, in r²SCAN+rVV10 without spin, then relaxed each glass's atoms and volume at 0 K. The melts were cooled under a load, which was chosen to bring six trial glasses near their measured densities. So fast a quench leaves more disorder than a real glass has, and the composition may really crystallise or unmix.", "cell": "Number 6 of 6. One cell's values scatter about the glass's.", "atoms_in_the_cell": {"Ge": 44, "Sb": 14, "Se": 11, "Te": 31}, "structure": {"method": "A learned potential's quench, last relaxed in r²SCAN+rVV10 by our DFT code.", "cubic_cell_side_angstrom": 14.346, "positions_angstrom": {"Ge": [[5.99, 8.26, 9.24], [1.45, 4.84, 7.8], [9.45, 5.36, 1.49], [14.09, 9.77, 3.5], [4.66, 4.93, 2.37], [11.86, 7.32, 3.92], [3.28, 1.68, 11.92], [7.86, 6.73, 8.28], [11.71, 6.82, 12.12], [1.78, 11.61, 0.95], [1.54, 13.96, 0.31], [13.8, 10.99, 1.39], [1.97, 9.23, 8.69], [13.16, 2.67, 12.41], [12.05, 13.13, 10.44], [7.36, 14.3, 5.44], [4.47, 0.54, 9.3], [9.87, 1.01, 8.08], [10.99, 13.84, 3.97], [4.27, 12.71, 6.01], [14.27, 9.7, 7.26], [7.12, 11.02, 11.3], [12.26, 2.01, 8.82], [5.68, 11.19, 3.04], [8.27, 8.17, 13.79], [12.53, 13.06, 2.09], [8.09, 5.69, 13.77], [8.97, 2.91, 11.29], [7.73, 13.88, 13.15], [12.42, 7.73, 14.25], [10.83, 7.41, 1.71], [6.69, 3.19, 6.91], [6.19, 2.39, 9.2], [5.35, 11.52, 0.07], [4.69, 6.98, 4.02], [9.98, 6.33, 5.28], [14.01, 10.02, 11.4], [6.35, 9.52, 13.08], [8.83, 2.1, 6.0], [12.77, 12.71, 6.82], [1.48, 11.7, 11.5], [3.19, 10.86, 2.88], [9.87, 11.53, 14.31], [8.23, 5.67, 3.58]], "Sb": [[2.21, 1.13, 3.73], [5.14, 3.6, 12.95], [2.53, 3.3, 1.76], [11.04, 3.18, 1.48], [5.5, 6.03, 0.12], [9.41, 12.3, 11.77], [13.04, 6.72, 9.73], [10.87, 4.1, 6.48], [12.42, 10.27, 13.57], [3.93, 7.76, 7.5], [0.29, 7.12, 3.35], [4.29, 2.55, 5.67], [0.34, 2.81, 5.32], [9.14, 9.45, 1.65]], "Se": [[2.65, 10.61, 13.31], [11.14, 13.62, 0.25], [6.93, 7.61, 3.04], [7.01, 10.42, 9.02], [6.04, 13.66, 7.53], [12.33, 0.53, 5.64], [8.05, 0.91, 9.85], [6.53, 5.56, 6.61], [3.34, 5.74, 9.06], [7.62, 12.6, 0.85], [11.4, 1.24, 11.09]], "Te": [[9.82, 5.02, 8.99], [9.24, 8.33, 6.77], [12.41, 9.89, 9.34], [0.74, 14.16, 12.17], [10.36, 12.74, 8.25], [1.19, 7.88, 10.96], [2.39, 4.14, 12.35], [2.62, 1.86, 7.87], [14.05, 14.15, 8.75], [2.5, 4.8, 5.16], [6.56, 4.51, 10.71], [5.71, 10.44, 5.6], [9.4, 1.43, 3.15], [4.94, 7.89, 11.59], [14.25, 7.01, 6.72], [12.81, 4.15, 3.58], [5.44, 13.06, 12.0], [3.11, 11.49, 9.51], [1.45, 11.32, 4.8], [14.16, 0.87, 1.83], [0.35, 6.73, 0.46], [11.78, 9.89, 4.67], [9.69, 8.41, 11.55], [14.02, 4.01, 10.19], [11.17, 4.39, 12.93], [3.74, 1.07, 0.34], [5.34, 13.85, 3.62], [3.12, 8.3, 2.22], [6.63, 3.52, 3.34], [8.08, 1.98, 13.79], [9.06, 12.26, 4.82]]}}, "density": {"method": "The volume that VASP's r²SCAN+rVV10 gave after the learned potential's quench.", "known_error": "It was about 4% under the measured density in 32 chalcogenide glasses and films.", "g_per_cm3": 5.47}, "thermal_conductivity": {"method": "Calculated by the harmonic theory of Allen and Feldman, in r²SCAN+rVV10 without spin, by our plane-wave PAW DFT code. That relaxed the cell's atoms again at its volume, to 0.003 eV/Å, and found its force constants by perturbation theory, at 300 eV and Γ. They were interpolated to 4×4×4 wavevectors. The long-ranged forces of the Born charges are left out in this cell, where the filled and empty levels at that k-point, which may be a defect's, lie within 0.5 eV, and the levels there are smeared by 0.05 eV. A mode's diffusivity sums its couplings to the others by the heat flux, and we gave that sum's delta function a Gaussian's standard deviation of 0.35 meV, which is four spacings of the lower half of the modes. The modes have Bose–Einstein statistics, and the structure is frozen at every temperature. Anharmonicity, the long free paths of sound waves, any electrons' heat and a film's interfaces are left out.", "known_error": "It usually reads low, and it failed its check on changes. For about 35 chalcogenide glasses and films at room temperature, it gave a median of about 0.75 of the measured value, and 0.6 to 1.15 for eight in ten. Most bulk selenides read about 0.7, as did Ge₂Sb₂Te₅, the best-measured film, while one laboratory's films and two Te-rich glasses mostly read high. It followed the changes among bulk Ge–Ga–Se glasses, but among like tellurides it did worse than assuming none. Other temperatures are unchecked, and many such glasses soften or crystallise below 600 K.", "at_300_k_w_per_m_k": 0.164, "along_x_y_and_z_at_300_k_w_per_m_k": [0.178, 0.155, 0.159], "by_temperature_w_per_m_k": {"100 K": 0.152, "150 K": 0.159, "200 K": 0.162, "250 K": 0.163, "300 K": 0.164, "400 K": 0.165, "500 K": 0.165, "600 K": 0.165}}, "run_times": ["r²SCAN+rVV10 relaxation, perturbation theory and Allen–Feldman sums in our DFT code (100 atoms): 648 s on 16 vCPUs (AMD EPYC)."]}